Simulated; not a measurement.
{"formula": "MnAuZn2", "space_group": "I4/mmm", "property": "magnetic ground state among collinear orders", "method": {"name": "r²SCAN", "program": "dft", "known_error": "On metals of V to Ni other than oxides and halides in our tests, it told rightly whether a magnet has a net moment or is an antiferromagnet in 82 of 96, made strong magnets' net moments 14% too large on average, and gave moments to 13 of 22 that have no magnetic order. Its competing phases and elements may have used any of our builds. Put on one zero, their energies agreed within 0.13 meV per atom in nine of ten, but about one magnetic run in fifty ended in another state."}, "notes": ["The moments are spins alone, and a site's is that within a sphere whose radius is about 0.4 of its atom's shortest bond.", "The values with spin–orbit coupling rest on a further run, with no atom moved and the spins started along c. All the others leave it out.", "Moments that are too large can reverse the polarisation's sign, as they do in iron.", "In our tests r²SCAN made most magnetic metals' net moments too large, a few by over half. A weak moment can be several times too large, and even a large one may not be real."], "caution": "Some of these results are doubtful; see the notes after them.", "structure": {"cell": {"a": 4.161, "c": 6.899}, "sites": [["Mn", "2a", 0, 0, 0], ["Au", "2b", 0, 0, 0.5], ["Zn", "4d", 0, 0.5, 0.25]], "relaxed_in": "r²SCAN", "starting_structure": "a calculated one from the Alexandria database"}, "values": {"magnetic_order": "ferromagnetic", "kind_of_order_is_decided_in_this_method": false, "net_moment_μB_per_formula_unit": 4.06, "magnetisation_T": 0.79, "site_moments_μB": {"Mn": 4.01, "Au": 0.05, "Zn": -0.03}, "spin_polarisation_at_fermi_level_percent": -14, "with_spin_orbit": {"sizes_of_spin_moments_μB": {"Mn": 4.02}, "net_spin_moment_μB_per_formula_unit": 4.08}, "without_it_on_the_same_k_points": {"sizes_of_spin_moments_μB": {"Mn": 4.01}, "net_spin_moment_μB_per_formula_unit": 4.08}, "list_of_orders": [{"order": "parallel spins", "energy_meV_per_magnetic_atom": 0}, {"order": "spins opposed in half of the Mn–Mn pairs at 4.14 Å, 1/4 at 4.55 Å and none at 6.97 Å", "energy_meV_per_magnetic_atom": 28}, {"order": "spins opposed in all of the Mn–Mn pairs at 4.14 Å, half at 4.55 Å and none at 6.97 Å", "energy_meV_per_magnetic_atom": 50}, {"order": "spins opposed in all of the Mn–Mn pairs at 4.14 Å, half at 4.55 Å and all at 6.97 Å", "energy_meV_per_magnetic_atom": 76}]}, "ground_state": {"method": "r²SCAN", "program": "dft", "energy_above_hull_meV_per_atom": 33}, "notes_on_the_results": {"notes": ["By their coarse meshes of k-points, the list's energies can be several meV off.", "The polarisation is averaged over about 0.1 eV, and is negative since it favours the minority spin.", "The magnetic order is undecided, since the lowest states are too close to rank with confidence. One of them has opposed spins and no net moment, and the values are for another.", "This is the lowest state found from eight collinear starts. The list's distances and energies, per Mn, are from rougher runs with fewer k-points, on the structure relaxed from parallel spins. With the two compared states relaxed and with the full k-points, the best other state (spins opposed in half of the pairs at 4.14 Å, half at 4.55 Å and all at 6.97 Å) lies 4.0 meV per Mn higher. That state (spins opposed in half of the pairs at 4.14 Å, half at 4.55 Å and all at 6.97 Å) ends in a cell of another shape, which differs from this one by a strain of up to 9%, so the difference isn't a coupling of the spins alone. The list leaves out further states, from +79 up.", "A start with parallel spins that is relaxed from the best other state's structure reaches no clearly lower form."]}}